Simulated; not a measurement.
{"formula": "CaAu2GeSe2S2", "space_group": "C2", "property": "surface energy and band edges", "of": {"face": "(1 1 -1)", "terminations": ["half a plane of Au, with Se at 0.50 Å beneath it as cut", "half a plane of Au, with GeSeS at 1.39 Å beneath it as cut"]}, "method": {"name": "r²SCAN+rVV10 on a slab", "program": "dft"}, "notes": ["The cut leaves half of one plane on each side, and a face that ends in a whole plane can have very different values.", "The cut breaks 2.4 Au–S (2.32 Å), 2.4 Ca–Se (2.92 Å) and 2.4 Ge–Se (2.38 Å) bonds per nm², besides 2.4 Au–Se (3.26 Å) and 1.2 Au–Au (3.03 Å) contacts, for the two new faces together.", "The slab's two sides differ, so its energy and stress are their means, and any pair of numbers is in the order of the terminations.", "The slab is bare and stoichiometric. A learned potential (PET-OMat) chose its cut.", "The values leave out spin–orbit coupling.", "The remaining notes are on the crystal's structure and ground state.", "The gap in r²SCAN+rVV10 is typically 20 to 30% too narrow, by our tests."], "caution": "Some of these results are doubtful; see the notes after them.", "structure": {"cell": {"a": 10.697, "b": 7.042, "c": 6.424, "beta": 125.86}, "sites": [["Ca", "2a", 0, 0, 0], ["Au", "2b", 0, 0.287, 0.5], ["Au", "2b", 0, 0.7168, 0.5], ["Ge", "2a", 0, 0.513, 0], ["Se", "4c", 0.1667, 0.3127, 0.9663], ["S", "4c", 0.1487, 0.7007, 0.3454]], "relaxed_in": "r²SCAN+rVV10", "starting_structure": "a calculated one from the Open Quantum Materials Database", "slab": {"atoms": 80, "thickness_A": 23.7, "surface_cell": {"a": 6.4, "b": 12.96, "gamma": 95.4}}}, "values": {"mean_surface_energy_J_per_m2": null, "ionisation_energy_eV": null, "electron_affinity_eV": null}, "ground_state": {"method": "r²SCAN+rVV10", "program": "dft", "energy_above_hull_meV_per_atom": 89, "magnetic_order": "none"}, "notes_on_the_results": {"notes": ["As cut, the slab has an electric field inside, from a polar cut or from charge that passes between its sides, and it wasn't relaxed. Another termination of this face needn't have one. Such a field tilts a slab's levels, and makes its energy depend on its thickness. So its figures are unreliable, and none is given as a value."], "on_the_method": {"known_error": "None applies, since it gives no value."}}, "run_times": {"this_property": ["The learned potential PET-OMat, first guess at the structure, which DFT may not use (8 atoms): 10 s on 4 vCPUs (Intel Xeon).", "The learned potential PET-OMat, screening and relaxations of candidate slabs, 4 runs (at most 128 atoms): from 1.8 min (1 face) to 8.0 min (12 faces) on 16 vCPUs, summing to 15 min.", "r²SCAN+rVV10 single point, 22 runs: from 10 s (16 atoms, 48 k-points) to 16 min (96 atoms, 30 k-points, cell with vacuum) on 16 vCPUs, summing to 57 min.", "r²SCAN+rVV10 single point, 3 runs: from 26 s (8 atoms, 96 k-points) to 36 s (16 atoms, 54 k-points) on 4 vCPUs (Intel Xeon), summing to 94 s.", "r²SCAN+rVV10 relaxation in a fixed cell, 6 runs (cell with vacuum): from 52 s (32 atoms, 6 k-points, 11 steps) to 4.6 min (80 atoms, 4 k-points, 10 steps) on 16 vCPUs, summing to 11 min.", "r²SCAN+rVV10 single point with band energies, 3 runs (bands at 17 k-points, cell with vacuum): from 1.8 min (48 atoms, 12 k-points) to 3.5 min (80 atoms, 9 k-points) on 16 vCPUs, summing to 7.4 min.", "r²SCAN+rVV10 single point with band energies, 2 runs (8 atoms, bands at 1 k-point): 12 s (48 k-points) and 16 s (75 k-points) on 4 vCPUs (Intel Xeon).", "HSE06 single point with band energies (8 atoms, 75 k-points, bands at 3 k-points): 30 s on 16 vCPUs (AMD EPYC).", "Together these used 24 vCPU-hours.", "These runs were for 6 cuts of its faces together."]}}